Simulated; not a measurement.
{"formula": "SrB2Cl8", "space_group": "C2/c", "property": "refractive index and optical absorption", "method": {"name": "r²SCAN+rVV10 by independent particles, moved to HSE06's gap, without excitons, local fields, phonons or spin–orbit coupling", "program": "dft", "known_error": "In our tests on 54 crystals with direct gaps over 1.2 eV, it missed the refractive index measured below the gap by 3% on average, while Abbe numbers were about a quarter too high, and absorption near the edge was often only half the measured."}, "notes": ["Local fields would lower the index and the absorption most for light polarised perpendicular to its chains.", "The onsets rest on HSE06's gap, which is too narrow in such halides, and leave out excitons, which lower a real edge and so take back part of that error. In our tests on five, that gap lay from 1.5 eV under the measured edge of absorption to 0.3 above it.", "Coordinates of k are in the reciprocal axes of the conventional cell.", "The remaining notes are on the crystal's structure and ground state.", "The gap of a halide in r²SCAN+rVV10 is typically 25 to 35% too narrow, by our tests."], "structure": {"cell": {"a": 15.571, "b": 8.928, "c": 9.802, "beta": 127.92}, "sites": [["Sr", "4e", 0, 0.0402, 0.25], ["B", "8f", 0.1031, 0.2621, 0.0643], ["Cl", "8f", 0.0455, 0.1918, 0.5762], ["Cl", "8f", 0.1109, 0.4417, -0.0077], ["Cl", "8f", 0.1505, 0.2677, 0.2923], ["Cl", "8f", 0.1857, 0.118, 0.0529]], "relaxed_in": "r²SCAN+rVV10", "starting_structure": "a calculated one from the Alexandria database"}, "values": {"refractive_index_at_long_wavelengths": 1.7, "electronic_permittivity": 2.89, "refractive_index_at_589_nm": 1.72, "refractive_index_at_589_nm_by_polarisation": {"perpendicular to the bc plane": 1.71, "along c": 1.72, "along b": 1.73}, "birefringence_at_long_wavelengths": 0.021, "birefringence_at_589_nm": 0.023, "abbe_number": 53, "onset_of_direct_absorption_at_1_per_μm_eV": 7.07, "onset_above_band_gap_eV": 0.07, "onset_of_direct_absorption_at_10_per_μm_eV": 7.59, "direct_absorption_at_589_nm_per_μm": 0, "efficiency_of_an_ideal_solar_cell_0.5_μm_thick_by_direct_absorption_percent": 0.0}, "ground_state": {"method": "r²SCAN+rVV10", "program": "dft", "energy_above_hull_meV_per_atom": 37, "magnetic_order": "none"}, "notes_on_the_results": {"notes": ["Every transition is moved up by 1.01 eV, which makes the least direct gap 7.06 eV, as in HSE06. The band gap in HSE06 is 7.00 eV, and without phonons nothing is absorbed between the two.", "The transition across r²SCAN+rVV10's least direct gap, at a point near k = (0.81, 0, −0.66), is weak: its Kane energy 2|p|²/m is 0.22 eV, as a mean over polarisations. That is summed over the 2 transitions within about 0.03 eV of the lowest. The first transition at that point whose mean Kane energy is 1 eV or more lies 0.96 eV higher.", "Some polarisation reaches 1 per μm at 7.06 eV, and at 7.19 eV all of them do, a spread of 0.13 eV. The first polarisation lies along b and the last at 59° from c, 90° apart.", "Up to 14 eV, the mean ε₂, smoothed by 0.1 eV, has peaks of 4.4 at 10.2 eV and 5.2 at 11.4 eV."]}, "run_times": {"this_property": ["HSE06 single point with band energies (22 atoms, 16 k-points, bands at 7 k-points): 39 s on 16 vCPUs (Intel Xeon).", "r²SCAN+rVV10 single point with independent-particle optics (22 atoms, 45 k-points, 188 bands, k·p interpolation between the k-points): 1.8 min on 16 vCPUs (Intel Xeon).", "r²SCAN+rVV10 single point with independent-particle optics (22 atoms, 45 k-points, 1 k-point for the optics, 73 empty bands): 19 s on 16 vCPUs (Intel Xeon).", "Together these used 44 vCPU-minutes."]}}